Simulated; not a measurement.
{"material": "Rh(001) on GeO₂(100) (rutile structure)", "family": "metal films on oxides and halides", "design": {"metal": "Rh(001)", "substrate": "r-GeO2(100)"}, "interface": "Rh(001) on GeO₂(100) (rutile structure)", "metal_structure": "fcc", "model": "A clean film on a clean face, at 0 K. It is strained to a common cell with at least six of its atoms to a layer, and never to a smaller one or a multiple of that, even where the two lattices match, so it usually meets the face at many different sites. The work of adhesion is the work to part them, or twice the metal's surface energy if that is less. The contact angle follows from it by the Young–Dupré equation.", "method": "r²SCAN+rVV10 with PAW at 450 eV, in the DFT code. The learned potential PET-MAD searched for the face's reconstruction and the film's placing, and DFT relaxed the lowest that it found, with the ceramic's lower half held and the film's outer layers rigid. There is no dipole correction. Each material's crystal and surface energy, and an insulator's band edges, were calculated once beforehand, and aren't among this design's timed runs.", "check_against_measurements": {"summary": "The work of adhesion was compared with published wetting, mostly read at second hand (Harding 1970, Ogino 1973, Li 1992, Gladkikh 2015, and others). Nearly all is of liquid drops, whose works were divided by 0.78, the median ratio of the liquids' measured tensions to the calculated surface energies. On 46 pairs, changes were 0.73 J/m² off, against 0.84 for predicting none, but changes of substrate alone were no better than predicting none, and Fe, Co and Ni on silica came out about 1 J/m² too low. So the least change is supported only for a change of metal. A single contact angle, fitted to all pairs, does better, at 0.60. Pairs that reacted in the laboratory were left out, though some are allowed here, such as Ti on MgO. The angle was not scored, and the height and the barrier are unchecked. Three pairs that were found later, on Y₂O₃ and BaTiO₃, were missed by 0.4 to 0.6 J/m², and leave those figures nearly as they are. Only 16 of the listed crystals were compared, so the rest are unchecked, as are films of Sb, Bi and compounds.", "properties": {"work of adhesion": {"bar": "missed, with an error in a change of 0.73 J/m² where at most 0.45 was allowed, and 73% of signs right where 80% were needed", "least_change_taken_as_resolved": "0.8 J/m²"}}, "failed": {"a work of adhesion's change between two substrates": "an error in a change of 0.68 J/m², against a bar of 0.45 and 0.60 for predicting no change"}}, "known_limit": "The work to part is the strained film's, while the metal's surface energy is the unstrained one. The contact angle, the cap on the work of adhesion and any interface energy therefore mix the two, and may be biased where the strain changes the film's area by over 5%, as it does in this cell. The size of that bias wasn't calculated.", "warnings": ["A barrier below about 1 eV may be no barrier at all, since r²SCAN's Fermi level stops near its own conduction edge, which lies up to 0.8 eV below HSE06's."], "caution": "Some of these results are doubtful; see the notes after them.", "work_of_adhesion_J_per_m2": 1.33, "work_to_part_J_per_m2": 1.33, "work_to_part_before_sides_relax_J_per_m2": 3.2, "work_to_part_by_PET_MAD_J_per_m2": 0.68, "given_back_as_sides_relax_J_per_m2": {"film": 0.11, "ceramic": 1.76}, "contact_angle_degrees": 125, "metal_surface_energy_J_per_m2": 3.08, "ceramic_surface_energy_mean_of_both_faces_J_per_m2": 1.46, "first_layer_above_highest_ceramic_atom_angstrom": 1.56, "first_layer_to_nearest_ceramic_atom": {"Rh–O": {"least_angstrom": 2.01, "mean_angstrom": 2.31, "film_atoms": 10, "film_atoms_near_the_least": 7, "near_means_within_angstrom": 0.35}, "Rh–Ge": {"least_angstrom": 2.39, "mean_angstrom": 3.0, "film_atoms": 10, "film_atoms_near_the_least": 2, "near_means_within_angstrom": 0.35}}, "in_the_top_angstrom_of_a_cell_of_the_bare_face": "1 O and 1 Ge", "area_angstrom2": 75.7, "film_principal_strains": [0.0383, 0.016], "angle_as_laid_between_film_shortest_in_plane_bond_and_face_shortest_repeat_degrees": 18.8, "k_mesh": [3, 3, 1], "electron_barrier_with_HSE06_edges_eV": 0.81, "ceramic_HSE06_gap_on_its_mesh_eV": 3.82, "barrier_range_over_the_middle_atoms_eV": 2.03, "barrier_definition": "The bulk's HSE06 conduction edge, lined up on the electrostatic potential at the slab's middle atoms, less the slab's r²SCAN+rVV10 Fermi level. The range is the span of those atoms' line-ups. That span is between single sites of a thin, relaxed slab, and isn't the mean's error. In 173 test designs the innermost atoms alone moved the mean by at most about 0.25 eV.", "bulk_HSE06_and_r2SCAN_edges_seconds_on_16_CPUs": 10, "structure_relaxed_by_PET_MAD": {"cell_angstrom": [[0.0, 8.606, 0.0], [-8.795, 0.0, 0.0], [0.0, 0.0, 27.066]], "elements": ["O", "O", "O", "O", "O", "O", "Ge", "Ge", "Ge", "Ge", "Ge", "Ge", "O", "O", "O", "O", "O", "O", "O", "O", "O", "O", "O", "O", "Ge", "Ge", "Ge", "Ge", "Ge", "Ge", "O", "O", "O", "O", "O", "O", "O", "O", "O", "O", "O", "O", "Ge", "Ge", "Ge", "Ge", "Ge", "Ge", "O", "O", "O", "O", "O", "O", "O", "O", "O", "O", "O", "O", "Ge", "Ge", "Ge", "Ge", "Ge", "Ge", "O", "O", "O", "O", "O", "O", "Rh", "Rh", "Rh", "Rh", "Rh", "Rh", "Rh", "Rh", "Rh", "Rh", "Rh", "Rh", "Rh", "Rh", "Rh", "Rh", "Rh", "Rh", "Rh", "Rh", "Rh", "Rh", "Rh", "Rh", "Rh", "Rh", "Rh", "Rh", "Rh", "Rh", "Rh", "Rh", "Rh", "Rh", "Rh", "Rh", "Rh", "Rh", "Rh", "Rh"], "positions_angstrom": [[-2.808, 8.596, 5.5], [-7.205, 8.596, 5.5], [-2.808, 2.859, 5.5], [-7.205, 2.859, 5.5], [-2.808, 5.728, 5.5], [-7.205, 5.728, 5.5], [-2.289, 1.425, 6.474], [-6.687, 1.425, 6.474], [-2.289, 4.294, 6.474], [-6.687, 4.294, 6.474], [-2.289, 7.162, 6.474], [-6.687, 7.162, 6.474], [-1.214, 8.606, 7.255], [-5.612, 8.606, 7.255], [-1.214, 2.868, 7.255], [-5.612, 2.868, 7.255], [-1.214, 5.737, 7.255], [-5.612, 5.737, 7.255], [-3.49, 1.433, 7.864], [-7.887, 1.433, 7.864], [-3.49, 4.301, 7.864], [-7.887, 4.301, 7.864], [-3.49, 7.17, 7.864], [-7.887, 7.17, 7.864], [-0.013, 8.605, 8.679], [-4.41, 8.605, 8.679], [-0.013, 2.868, 8.679], [-4.41, 2.868, 8.679], [-0.013, 5.736, 8.679], [-4.41, 5.736, 8.679], [-0.854, 1.434, 9.542], [-5.252, 1.434, 9.542], [-0.854, 4.303, 9.542], [-5.252, 4.303, 9.542], [-0.854, 7.172, 9.542], [-5.252, 7.172, 9.542], [-3.134, 0.007, 10.058], [-7.46, 0.012, 10.133], [-3.048, 2.855, 10.111], [-7.537, 2.862, 10.085], [-3.077, 5.748, 10.095], [-7.464, 5.725, 10.126], [-2.151, 1.388, 10.92], [-6.576, 1.48, 10.933], [-2.206, 4.309, 10.885], [-6.561, 4.235, 10.932], [-2.17, 7.242, 10.884], [-6.579, 7.16, 10.883], [-1.305, 0.0, 11.68], [-5.696, -0.024, 11.778], [-1.28, 2.901, 11.786], [-5.737, 2.849, 11.739], [-1.261, 5.791, 11.674], [-5.651, 5.694, 11.749], [-3.371, 1.391, 12.399], [-7.868, 1.464, 12.513], [-3.287, 4.301, 12.459], [-7.821, 4.378, 12.402], [-3.413, 7.116, 12.35], [-7.666, 7.171, 12.486], [0.71, 0.031, 13.738], [-4.373, -0.071, 12.994], [-0.026, 3.002, 13.074], [-3.708, 2.722, 13.774], [-0.106, 5.94, 13.01], [-4.428, 5.586, 13.06], [-0.568, 1.994, 14.46], [-4.999, 1.226, 14.107], [-0.697, 4.631, 14.084], [-4.977, 4.134, 14.134], [-0.734, 7.427, 13.985], [-4.943, 7.005, 14.142], [-11.074, 10.594, 15.736], [-10.053, 7.84, 15.968], [-9.163, 5.243, 16.054], [-8.24, 11.326, 16.072], [-13.586, 9.628, 16.092], [-12.684, 7.046, 16.026], [-11.835, 4.518, 16.076], [-7.395, 8.763, 16.048], [-15.354, 6.206, 16.056], [-14.484, 12.268, 16.046], [-10.091, 12.194, 17.848], [-9.239, 9.611, 17.802], [-8.317, 7.002, 17.822], [-7.414, 4.456, 17.825], [-12.641, 11.331, 17.819], [-11.763, 8.765, 17.775], [-10.965, 6.207, 17.822], [-15.324, 10.53, 17.839], [-14.465, 7.923, 17.863], [-13.58, 5.341, 17.87], [-10.937, 10.492, 19.672], [-10.058, 7.911, 19.672], [-9.178, 5.329, 19.672], [-8.298, 11.353, 19.672], [-13.576, 9.632, 19.672], [-12.696, 7.05, 19.672], [-11.817, 4.468, 19.672], [-7.419, 8.771, 19.672], [-15.335, 6.189, 19.672], [-14.455, 12.214, 19.672], [-10.058, 12.214, 21.566], [-9.178, 9.632, 21.566], [-8.298, 7.05, 21.566], [-7.419, 4.468, 21.566], [-12.696, 11.353, 21.566], [-11.817, 8.771, 21.566], [-10.937, 6.189, 21.566], [-15.335, 10.492, 21.566], [-14.455, 7.911, 21.566], [-13.576, 5.329, 21.566]]}, "structure_relaxed_by_DFT": {"cell_angstrom": [[0.0, 8.606, 0.0], [-8.795, 0.0, 0.0], [0.0, 0.0, 27.066]], "elements": ["O", "O", "O", "O", "O", "O", "Ge", "Ge", "Ge", "Ge", "Ge", "Ge", "O", "O", "O", "O", "O", "O", "O", "O", "O", "O", "O", "O", "Ge", "Ge", "Ge", "Ge", "Ge", "Ge", "O", "O", "O", "O", "O", "O", "O", "O", "O", "O", "O", "O", "Ge", "Ge", "Ge", "Ge", "Ge", "Ge", "O", "O", "O", "O", "O", "O", "O", "O", "O", "O", "O", "O", "Ge", "Ge", "Ge", "Ge", "Ge", "Ge", "O", "O", "O", "O", "O", "O", "Rh", "Rh", "Rh", "Rh", "Rh", "Rh", "Rh", "Rh", "Rh", "Rh", "Rh", "Rh", "Rh", "Rh", "Rh", "Rh", "Rh", "Rh", "Rh", "Rh", "Rh", "Rh", "Rh", "Rh", "Rh", "Rh", "Rh", "Rh", "Rh", "Rh", "Rh", "Rh", "Rh", "Rh", "Rh", "Rh", "Rh", "Rh", "Rh", "Rh"], "positions_angstrom": [[-2.808, 8.596, 5.5], [-7.205, 8.596, 5.5], [-2.808, 2.859, 5.5], [-7.205, 2.859, 5.5], [-2.808, 5.728, 5.5], [-7.205, 5.728, 5.5], [-2.289, 1.425, 6.474], [-6.687, 1.425, 6.474], [-2.289, 4.294, 6.474], [-6.687, 4.294, 6.474], [-2.289, 7.162, 6.474], [-6.687, 7.162, 6.474], [-1.214, 8.606, 7.255], [-5.612, 8.606, 7.255], [-1.214, 2.868, 7.255], [-5.612, 2.868, 7.255], [-1.214, 5.737, 7.255], [-5.612, 5.737, 7.255], [-3.49, 1.433, 7.864], [-7.887, 1.433, 7.864], [-3.49, 4.301, 7.864], [-7.887, 4.301, 7.864], [-3.49, 7.17, 7.864], [-7.887, 7.17, 7.864], [-0.013, 8.605, 8.679], [-4.41, 8.605, 8.679], [-0.013, 2.868, 8.679], [-4.41, 2.868, 8.679], [-0.013, 5.736, 8.679], [-4.41, 5.736, 8.679], [-0.854, 1.434, 9.542], [-5.252, 1.434, 9.542], [-0.854, 4.303, 9.542], [-5.252, 4.303, 9.542], [-0.854, 7.172, 9.542], [-5.252, 7.172, 9.542], [-3.121, 0.004, 10.041], [-7.464, 0.011, 10.098], [-3.05, 2.854, 10.077], [-7.527, 2.863, 10.062], [-3.08, 5.751, 10.07], [-7.465, 5.722, 10.093], [-2.155, 1.393, 10.918], [-6.59, 1.476, 10.939], [-2.215, 4.308, 10.87], [-6.564, 4.237, 10.924], [-2.172, 7.239, 10.89], [-6.6, 7.159, 10.876], [-1.299, 0.004, 11.676], [-5.709, -0.027, 11.738], [-1.291, 2.896, 11.75], [-5.734, 2.851, 11.725], [-1.271, 5.781, 11.642], [-5.662, 5.694, 11.72], [-3.385, 1.381, 12.361], [-7.87, 1.463, 12.46], [-3.301, 4.297, 12.409], [-7.83, 4.37, 12.364], [-3.431, 7.12, 12.333], [-7.688, 7.166, 12.446], [0.6, 0.033, 13.695], [-4.413, -0.068, 12.981], [-0.038, 2.988, 13.053], [-3.735, 2.716, 13.713], [-0.099, 5.898, 12.98], [-4.426, 5.598, 13.023], [-0.651, 1.879, 14.346], [-5.071, 1.271, 14.015], [-0.753, 4.558, 13.999], [-4.954, 4.156, 14.095], [-0.785, 7.355, 13.918], [-5.026, 7.007, 14.081], [-11.129, 10.566, 15.64], [-10.128, 7.856, 15.887], [-9.202, 5.288, 15.95], [-8.26, 11.329, 15.921], [-13.649, 9.625, 15.995], [-12.686, 7.072, 15.92], [-11.858, 4.536, 15.952], [-7.423, 8.765, 15.957], [-15.419, 6.214, 15.934], [-14.577, 12.26, 15.949], [-10.12, 12.205, 17.732], [-9.262, 9.625, 17.707], [-8.356, 7.016, 17.718], [-7.468, 4.466, 17.726], [-12.69, 11.346, 17.707], [-11.82, 8.78, 17.694], [-11.004, 6.198, 17.737], [-15.374, 10.524, 17.745], [-14.493, 7.922, 17.753], [-13.622, 5.344, 17.749], [-10.975, 10.498, 19.568], [-10.096, 7.916, 19.568], [-9.216, 5.334, 19.568], [-8.337, 11.358, 19.568], [-13.614, 9.637, 19.568], [-12.734, 7.055, 19.568], [-11.855, 4.474, 19.568], [-7.457, 8.776, 19.568], [-15.373, 6.195, 19.568], [-14.494, 12.219, 19.568], [-10.096, 12.219, 21.462], [-9.216, 9.637, 21.462], [-8.337, 7.055, 21.462], [-7.457, 4.474, 21.462], [-12.734, 11.358, 21.462], [-11.855, 8.776, 21.462], [-10.975, 6.195, 21.462], [-15.373, 10.498, 21.462], [-14.494, 7.916, 21.462], [-13.614, 5.334, 21.462]]}, "notes_on_the_results": {"warnings": ["The ceramic's top, from which the height is taken, is at its highest O, and 0.29 Å above the bare face's. Of the atoms in its outer 1 Å, 1 of 6 O has risen by 0.29 Å, 2 of 6 Ge have risen by 0.61 to 0.62 Å, 1 of 6 O has sunk by 0.14 Å and 2 of 6 Ge have sunk by 0.11 Å. The rest have kept their heights within 0.1 Å."]}, "run_times": ["search of a film's placings with PET-MAD (112 atoms): 220 s on 16 vCPUs (AMD EPYC).", "r²SCAN+rVV10 relaxation of a slab, 5 runs (40 to 112 atoms): 20 to 534 s each on 16 vCPUs (AMD EPYC, Intel Xeon).", "r²SCAN+rVV10 levels of a slab (112 atoms): 64 s on 16 vCPUs (AMD EPYC)."]}